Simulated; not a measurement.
{"formula": "Sn", "space_group": "P6/mmm", "property": "electric field gradients and quadrupole couplings", "method": {"name": "r²SCAN", "program": "dft", "known_error": "In our tests on 74 crystals, 83 quadrupole couplings of various elements lay typically 10% from the measured ones, and within 25% four times in five, though small ones can be far off."}, "notes": ["The gradients are for atoms at rest. Vzz is the tensor's principal value of largest size.", "Spin–orbit coupling is left out, which can move the gradients at and beside Sn. In our tests it moved some heavy elements' by next to nothing, and Bi's in Bi₂Se₃ by over half.", "The remaining notes are on the crystal's structure and ground state.", "r²SCAN puts grey tin, the reference for Sn, about 0.1 eV per atom too far below white tin, the metal (against the real difference in Mehl et al., arXiv:2010.07168). So a metal's formation energy can be about 0.1 eV too high for each Sn atom, as our fit to measured intermetallics also finds, with a wide scatter. That changes its energy above the hull only where elemental Sn is a competing phase."], "caution": "The crystal's structure or ground state is in some doubt; see the notes after the results.", "values": {"sites": {"Sn": {"Vzz_1e21_V_per_m2": -8.26, "asymmetry": 0.0, "Vzz_axis": "along c (towards a neighbouring Sn)"}}}, "structure": {"cell": {"a": 3.241, "c": 3.025}, "sites": [["Sn", "1a", 0, 0, 0]], "relaxed_in": "r²SCAN", "starting_structure": "a calculated one from the Open Quantum Materials Database"}, "ground_state": {"method": "r²SCAN", "program": "dft", "energy_above_hull_meV_per_atom": 136, "magnetic_order": "none"}, "notes_on_the_results": {"notes": ["By Löwdin's projections, Sn's p orbital along the axis of Vzz holds 0.85 electrons, and the two across it 0.78 each on average. These counts move charge from anions to cations, so they compare only between sites with like neighbours, and to about 0.03 electron. In our tests an imbalance of under 0.2 electron followed the gradient poorly.", "The remaining notes are on the crystal's structure and ground state.", "The crystal's relaxation began in space group Cmcm with 2 atoms in the primitive cell, and ended within 0.03 Å of the higher symmetry of space group P6/mmm.", "Another structure of this formula, a measured one (COD 9008568) in space group Fd-3m, lies 135 meV per atom below the crystal."]}, "run_times": {"this_property": ["r²SCAN single point with electric field gradients, 2 runs (1 atom): 7 s (16,875 k-points) and 13 s (42,772 k-points) on 4 vCPUs (AMD EPYC).", "r²SCAN single point (1 atom, 8,800 k-points): 5 s on 4 vCPUs (AMD EPYC).", "Together these used 1.7 vCPU-minutes."]}}